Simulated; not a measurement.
{"formula": "NpBr3·6H2O", "space_group": "P2/c", "property": "magnetic ground state among collinear orders", "method": {"name": "r²SCAN+rVV10", "program": "dft", "known_error": "On compounds of Ce, Yb and the actinides in our tests, it told rightly whether a magnet has a net moment or is an antiferromagnet in 29 of 41, and gave moments to 30 of 43 that have no magnetic order."}, "notes": ["The moments are spins alone, and a site's is that within a sphere whose radius is about 0.4 of its atom's shortest bond.", "The values with spin–orbit coupling rest on a further run, with no atom moved and the spins started along c. All the others leave it out. A small change in an actinide's spin doesn't show that the coupling matters little.", "A partly filled 5f shell has several states in r²SCAN, and a calculation can end in one that is up to 0.1 eV per atom above the lowest, with another gap and another ranking of the magnetic orders.", "The moments on neptunium are the spins alone, without the orbital moment, which opposes the spin and is usually as large or larger. The real moments on neptunium, and their order, may be quite different, or they may vanish.", "r²SCAN puts the filled 5f levels of neptunium too high and the empty ones too low, so the real gap may be much wider than r²SCAN's, as it was by 1.5 to 2 eV in our tests of three dioxides.", "With spin–orbit coupling a gap in r²SCAN+rVV10 is usually too narrow, so it needn't be nearer the real one than the gap without."], "caution": "Some of these results are doubtful; see the notes after them.", "values": {"magnetic_order": "antiferromagnetic", "kind_of_order_is_decided_in_this_method": false, "net_moment_μB_per_formula_unit": 0.0, "site_moments_μB": {"Np": [3.53, -3.53]}, "with_spin_orbit": {"sizes_of_spin_moments_μB": {"Np": 3.39}}, "without_it_on_the_same_k_points": {"sizes_of_spin_moments_μB": {"Np": 3.53}}, "list_of_orders": [{"order": "the ground state's order (spins opposed in half of the Np–Np pairs at 6.65 Å, none at 6.73 Å and half at 6.99 Å)", "energy_meV_per_magnetic_atom": -0.3}, {"order": "spins opposed in all of the Np–Np pairs at 6.65 Å, all at 6.73 Å and none at 6.99 Å", "energy_meV_per_magnetic_atom": -0.2}, {"order": "spins opposed in none of the Np–Np pairs at 6.65 Å, all at 6.73 Å and all at 6.99 Å", "energy_meV_per_magnetic_atom": -0.2}, {"order": "spins opposed in all of the Np–Np pairs at 6.65 Å, all at 6.73 Å and all at 6.99 Å", "energy_meV_per_magnetic_atom": -0.2}, {"order": "parallel spins", "energy_meV_per_magnetic_atom": 0}]}, "structure": {"cell": {"a": 8.144, "b": 6.73, "c": 12.485, "beta": 126.85}, "sites": [["Np", "2e", 0, 0.1586, 0.25], ["O", "4g", 0.0564, 0.4278, 0.1427], ["O", "4g", 0.2763, 0.067, 0.2292], ["O", "4g", 0.3247, 0.3224, 0.4334], ["H", "4g", 0.0291, 0.4525, 0.8891], ["H", "4g", 0.1942, 0.475, 0.179], ["H", "4g", 0.2617, 0.1016, 0.1476], ["H", "4g", 0.3405, 0.0638, 0.7542], ["H", "4g", 0.362, 0.3487, 0.5224], ["H", "4g", 0.4511, 0.2729, 0.4504], ["Br", "2f", 0.5, 0.6343, 0.25], ["Br", "4g", 0.2147, 0.1665, 0.9524]], "relaxed_in": "r²SCAN+rVV10", "starting_structure": "a guess, made by putting other elements into another crystal's structure, and relaxing or resizing it with learned potentials"}, "ground_state": {"method": "r²SCAN+rVV10", "program": "dft", "energy_above_hull_meV_per_atom": 0}, "notes_on_the_results": {"notes": ["By their coarse meshes of k-points, the list's energies can be several meV off.", "The magnetic order is undecided, since the orders that were compared may have ended in different structures or states. The values are for the one that ends lowest. Spins are opposed in half of the Np–Np pairs at 6.60 Å and in none at 6.73 Å. The spins form (1 0 −1) layers 4.1 Å apart, two up and two down. With its spins parallel, the net moment is 4.00 μB per formula unit, which counts the spin outside the spheres too.", "This is the lowest state found from ten collinear starts. The list's distances and energies, per Np, are from rougher runs with fewer k-points, on the structure to which parallel spins first relaxed. With the two compared states relaxed and with the full k-points, this state lies 102 meV per Np below parallel spins. The list leaves out further states, from −0.1 up.", "This order ends lower than in the list, after a relaxation that shifts atoms by up to 0.09 Å.", "The spins lie far apart for so large a coupling. So the final difference probably comes from a distortion or a state that only one of the orders reached.", "The ground state's band edges weren't searched for again with spin–orbit coupling, so its gap with that may be too wide."]}}